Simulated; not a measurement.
{"formula": "Sr2MgPd4As3", "space_group": "P-4m2", "property": "plasma frequency and Fermi velocity", "method": {"name": "r²SCAN", "program": "The DFT code and BoltzTraP2 26.3.1", "known_error": "In our tests on 28 metals, its plasma frequencies missed the measured ones by 13% in the median and were mostly too high, most of all in the magnets Fe and FeSn, at 1.7 and 2.6 times the measured."}, "notes": ["BoltzTraP2 interpolated the bands from 252 irreducible k-points. The sums over the Fermi surface are at 300 K, without spin–orbit coupling. The plasma frequency is Drude's, unscreened. All electrons are taken to have one mean free path λ, which isn't calculated. Correlations that make electrons heavier are left out."], "values": {"plasma_frequency_eV": 3.7, "rms_fermi_velocity_1e5_m_per_s": 4.67, "resistivity_times_mean_free_path_1e-16_ohm_m2": 17.8, "lowest_plasma_frequency_eV": 3.06, "highest_plasma_frequency_eV": 3.98, "resistivity_times_mean_free_path_along_best_axis_1e-16_ohm_m2": 15.0, "resistivity_times_mean_free_path_along_worst_axis_1e-16_ohm_m2": 28.1}, "structure": {"cell": {"a": 4.333, "c": 10.664}, "sites": [["Sr", "2g", 0, 0.5, 0.2617], ["Mg", "1a", 0, 0, 0], ["Pd", "1c", 0.5, 0.5, 0.5], ["Pd", "1d", 0, 0, 0.5], ["Pd", "2g", 0, 0.5, 0.863], ["As", "1b", 0.5, 0.5, 0], ["As", "2g", 0, 0.5, 0.6297]], "relaxed_in": "r²SCAN", "starting_structure": "a calculated one from the Alexandria database"}, "ground_state": {"method": "r²SCAN", "program": "dft", "energy_above_hull_meV_per_atom": 72, "magnetic_order": "none"}, "notes_on_the_results": {"notes": ["The plasma frequency is 3.98 eV in the ab plane and 3.06 along c, with a root mean square of 3.70. On their own k-mesh, these sums have 0.48 states per eV and atom at the Fermi level.", "The resistivity times λ is 15.0 × 10⁻¹⁶ Ω m² in the ab plane and 28.1 along c, with a harmonic mean of 17.8."]}, "run_times": {"this_property": ["r²SCAN single point with band energies (10 atoms, 256 k-points, bands at 50 k-points): 33 s on 4 vCPUs (AMD EPYC).", "r²SCAN single point with band energies, 4 runs (10 atoms, 256 k-points): from 16 s (bands at 252 k-points) to 37 s (bands at 320 k-points) on 16 vCPUs (AMD EPYC), summing to 1.8 min.", "BoltzTraP2, band interpolation and Boltzmann transport, 3 runs (10 atoms, 7 bands): from 4 s (50 irreducible k-points) to 5 s (252 irreducible k-points) on 4 vCPUs (AMD EPYC), summing to 13 s.", "Together these used 32 vCPU-minutes."]}}